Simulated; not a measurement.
{"formula": "Sc4Pt2Ga", "space_group": "R-3m", "property": "optical response and colour of a metal", "method": {"name": "r²SCAN", "program": "dft", "known_error": "In our tests on 21 metals, its reflectance near 633 nm missed the measured one by 4 percentage points in the median, but by 19 to 28 in copper, TiN and AuAl₂, and in an earlier test by 38 in VN."}, "notes": ["The spectrum is that of independent particles, without local fields or spin–orbit coupling. The free electrons' damping isn't calculated, but taken as 0.1 eV. The transitions between bands are smeared by 0.1 eV, and their lifetimes, which would smooth peaks and dips, are left out.", "A reflectance is a flat surface's at normal incidence, and the colour is that of its mirror reflection in daylight. They and ε are means over polarisations. The film is free-standing and has that mean ε, and the sunlight is AM1.5G. The sphere is far smaller than the wavelength, and a value for a range is a mean over photon energy.", "The lowest plasmon is taken as the first energy at which ε₁ rises through zero with an ε₂ under 2, or under 5 if that zero is sharp. The strongest peak of energy loss can lie far higher. Over 8 eV ε₁ often grazes zero, so the plasmon can be many eV wide, and another zero could have counted. Its energy hasn't been tested against measurement."], "values": {"unscreened_plasma_energy_of_free_electrons_eV": 2.7, "least_unscreened_plasma_energy_over_polarisations_eV": 2.5, "polarisation_of_plasmon_and_onset": "across c", "lowest_plasmon_eV": 13.54, "interband_onset_eV": null, "reflectance_percent": {"450 nm": 36, "550 nm": 43, "633 nm": 49, "650 nm": 51}, "permittivity_at_633_nm": {"ε1": -1.7, "ε2": 13}, "interband_ε2": {"0.5 eV": 57, "0.75 eV": 38, "1 eV": 31, "1.25 eV": 26, "1.5 eV": 23, "2 eV": 12, "3 eV": 9.2, "5 eV": 11}, "plasmonic_quality_−ε1/ε2_at_633_nm": 0.13, "colour_CIELAB": {"L*": 72, "a*": 4, "b*": 8, "C*": 9}, "sunlight_absorbed_by_an_opaque_piece_percent": 48, "daylight_through_a_10_nm_film_percent": 39, "width_of_hyperbolic_range_eV": 0.0, "absorption_of_a_small_sphere_in_water_um2_per_um3": {"400 to 700 nm": 20, "700 to 1350 nm": 6.1}, "mean_interband_ε2_from_800_to_2500_nm": 34}, "structure": {"cell": {"a": 4.612, "c": 22.551}, "sites": [["Sc", "6c", 0, 0, 0.1284], ["Sc", "6c", 0, 0, 0.3808], ["Pt", "6c", 0, 0, 0.2509], ["Ga", "3a", 0, 0, 0]], "relaxed_in": "r²SCAN", "starting_structure": "a calculated one from the Alexandria database"}, "ground_state": {"method": "r²SCAN", "program": "dft", "energy_above_hull_meV_per_atom": 53, "magnetic_order": "none"}, "notes_on_the_results": {"notes": ["The free electrons' plasma energy is 2.70 eV (2.8 across c and 2.5 along c). The plasmon is given for light polarised across c, where the crystal conducts best. That polarisation's ε₁ first rises through zero at 0.42 eV, but with an ε₂ of 63 that is too damped to count as a plasmon. The lowest zero that is sharp, or has little loss, is the plasmon at 13.54 eV.", "Up to 8 eV, the mean ε₂ of the transitions between bands has a local peak of 13 at 4.6 eV. For light polarised across c, the ε₂ of the transitions between bands is already over 1 at 0.3 eV, the lowest energy that is looked at, so no onset is given. A clear window, in which it stays under 1 just above the plasmon, is looked for only where the plasmon lies under 5 eV.", "At 633 nm, depending on the polarisation, it reflects 50% across c and 48% along c, a contrast of 2 points.", "Between 0.5 and 5 eV, a small sphere of it in water absorbs with its most prominent peak at 3.44 eV, where its cross-section for each volume is 27 μm² per μm³ and ε is 2.9 + 7.2i for the polarisation that absorbs most. By 5 eV that cross-section has risen further, to 46. The sphere's plasmon needs ε₁ near −3.5 and a small ε₂.", "From 5.21 eV to 5.47 eV, ε₁ is negative for one polarisation and positive for another, and that is the widest of several such stretches. But to count as hyperbolic it has to be larger in size than ε₂ in both, and no such range is 0.05 eV wide. Within that stretch it comes nearest at 5.38 eV, where ε is 0.30 + 10i across c and −0.34 + 11i along c."]}, "run_times": {"this_property": ["r²SCAN single point with independent-particle optics (7 atoms, 500 k-points, 119 bands, k·p interpolation between the k-points): 49 s on 4 vCPUs (AMD EPYC)."]}}